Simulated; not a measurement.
{"formula": "BAs", "space_group": "F-43m", "property": "the electronic and static permittivities, Born charges and optical vibrations at Γ", "method": {"name": "the dielectric response, starting from the crystal as relaxed in B3LYP", "program": "our DFT code", "run_in": "B3LYP", "by_quantity": ["birefringence: B3LYP, of the electrons alone, at long wavelengths; in size", "refractive index: B3LYP, of the electrons alone, at long wavelengths"], "in_general": "Perturbation theory gives the electronic permittivity and, except in most magnets, the Born charges. Where it can't take the ground state's functional, another stands in. Harmonic vibrations give the ions' part. Against measurements, r²SCAN's electronic permittivity was typically 5% off (HSE06's 2%), at worst 31% high or 66% low, and the top frequency 3%. Across 120 crystals, r²SCAN's static permittivity was typically 4% off below 20, and 21% above. Our DFT code gives the electrons' response and force constants. A repeat uses VASP. Our own scripts take slopes where runs give only forces or Berry phases, impose symmetry and sum rules, find the modes, and apply Gonze and Lee's formulas."}, "caution": "Some of these results are doubtful; see the notes after them.", "structure": {"cell": {"a": 4.822}, "sites": [["B", "4a", 0, 0, 0], ["As", "4c", 0.25, 0.25, 0.25]], "relaxed_in": "B3LYP", "starting_structure": "a measured one from the Crystallography Open Database"}, "values": {"electronic_permittivity": 8.85, "static_permittivity": 8.9, "refractive_index": 2.974, "birefringence": 0, "lowest_optical_vibration_at_Γ_in_cm⁻¹": 695, "highest_vibration_at_Γ_without_the_longitudinal_shift_in_cm⁻¹": 695, "highest_vibration_at_Γ_with_the_longitudinal_shift_in_cm⁻¹": 697}, "notes_on_the_results": {"notes": ["Our DFT code calculated the response to a field and the vibrations at Γ by perturbation theory in B3LYP, for the relaxed crystal. The field's k-mesh was a little too coarse. So the response is corrected by two thirds of the change that r²SCAN shows from that mesh to a converged one, since HSE06's electronic permittivity changed by about that share in our tests. Uncorrected, its mean is 8.63.", "Electronic permittivity ε∞, with the ions held: 8.85. Well below the gap and above the vibrations, the mean gives a refractive index of 2.974.", "Born charges in e, as means over directions: B −0.31, As +0.31.", "Static permittivity, with the ions free and the cell held: 8.88.", "Optical vibrations at Γ, without the longitudinal shift, in cm⁻¹: 695* (×3). Those marked * are infrared-active. With the field that a long polar wave brings, the highest frequency in any direction is 697 cm⁻¹."], "on_the_method": {"caveats": ["Our DFT code calculated the response to a field and the vibrations at Γ by perturbation theory in B3LYP, for the relaxed crystal. The field's k-mesh was a little too coarse. So the response is corrected by two thirds of the change that r²SCAN shows from that mesh to a converged one, since HSE06's electronic permittivity changed by about that share in our tests."]}}, "run_times": {"this_calculation": ["Our DFT code, B3LYP DFPT Γ-point phonons with their ground state (2 atoms, 7×7×7 k-mesh): 15 s on 16 vCPUs (Intel Xeon).", "Our DFT code, B3LYP single point (2 atoms, 5×5×5 k-mesh): 2 s on 16 vCPUs (Intel Xeon).", "Our DFT code, B3LYP DFPT permittivity and Born charges with their ground state, 2 runs (2 atoms): 6 s (5×5×5 k-mesh) and 11 s (7×7×7 k-mesh) on 16 vCPUs (Intel Xeon).", "Our DFT code, r²SCAN DFPT permittivity and Born charges with their ground state, 2 runs (2 atoms, 7×7×7 k-mesh): 5 s and 11 s (8×8×8 k-mesh for the field's response in a reduced basis) on 4 vCPUs (Intel Xeon).", "Together these used 10 vCPU-minutes."]}}